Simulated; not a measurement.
{"formula": "CaTiPt2Zn", "space_group": "I-4m2", "property": "electric field gradients and quadrupole couplings", "method": {"name": "r²SCAN", "program": "dft", "known_error": "These runs use's own PAW data, which differ from the ground state's."}, "notes": ["The gradients are for atoms at rest. Vzz is the tensor's principal value of largest size. A coupling is the size of eQVzz/h, for the isotope's tabulated quadrupole moment Q (Stone, IAEA, INDC(NDS)-0833, 2021).", "Spin–orbit coupling is left out, which can move the gradients at and beside Pt. In our tests it moved some heavy elements' by next to nothing, and Bi's in Bi₂Se₃ by over half.", "We haven't compared a gradient at Pt with measurement, so the known error doesn't cover it."], "caution": "Some of these results are doubtful; see the notes after them.", "structure": {"cell": {"a": 4.047, "c": 11.634}, "sites": [["Ca", "2a", 0, 0, 0], ["Ti", "2c", 0, 0.5, 0.25], ["Pt", "4e", 0, 0, 0.3862], ["Zn", "2d", 0, 0.5, 0.75]], "relaxed_in": "r²SCAN", "starting_structure": "a calculated one from the Alexandria database"}, "values": {"sites": {"Ca": {"Vzz_1e21_V_per_m2": 2.86, "asymmetry": 0.0, "isotope": "43Ca", "quadrupole_coupling_size_MHz": 2.82, "highest_NQR_line_MHz": 0.605}, "Ti": {"Vzz_1e21_V_per_m2": 0.68, "asymmetry": 0.0, "isotope": "49Ti", "quadrupole_coupling_size_MHz": 4.07, "highest_NQR_line_MHz": 0.872}, "Pt": {"Vzz_1e21_V_per_m2": -30.1, "asymmetry": 0.72, "Vzz_axis": "along c (towards a neighbouring Pt)"}, "Zn": {"Vzz_1e21_V_per_m2": 1.71, "asymmetry": 0.0, "isotope": "67Zn", "quadrupole_coupling_size_MHz": 5.05, "highest_NQR_line_MHz": 1.51}}}, "ground_state": {"method": "r²SCAN", "program": "dft", "energy_above_hull_meV_per_atom": 74, "magnetic_order": "none"}, "notes_on_the_results": {"notes": ["By Löwdin's projections in the DFT code, Pt's d orbitals hold 9.08 electrons, and dxy + dx²−y² − (dxz + dyz)/2 − dz² is +0.10, with z along the axis of Vzz. These counts move charge from anions to cations, so they compare only between sites with like neighbours, and to about 0.03 electron. A positive imbalance makes Vzz more positive, but uneven p orbitals, which aren't counted, often outweigh it.", "The gradient at Pt is what is left of large parts that cancel.", "At Ca, Ti and Zn, a coarser mesh of k-points may change the gradient by up to a quarter, or by 0.04 × 10²¹ V/m² where it is small."]}, "run_times": {"this_property": ["r²SCAN single point with electric field gradients (5 atoms, 4,000 k-points): 54 s on 4 vCPUs (Intel Xeon).", "r²SCAN single point with electric field gradients on a coarser k-mesh as a check (5 atoms, 1,944 k-points): 14 s on 4 vCPUs (Intel Xeon).", "r²SCAN single point (5 atoms, 864 k-points): 18 s on 4 vCPUs (AMD EPYC).", "Together these used 5.7 vCPU-minutes."]}}